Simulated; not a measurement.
{"formula": "YVFe10Co", "space_group": "Imm2", "property": "plasma frequency and Fermi velocity", "method": {"name": "r²SCAN", "program": "The DFT code and BoltzTraP2 26.3.1", "known_error": "In our tests on 28 metals, its plasma frequencies missed the measured ones by 13% in the median and were mostly too high, most of all in the magnets Fe and FeSn, at 1.7 and 2.6 times the measured."}, "notes": ["BoltzTraP2 interpolated the bands from 530 irreducible k-points. The sums over the Fermi surface are at 300 K, without spin–orbit coupling. The plasma frequency is Drude's, unscreened. All electrons are taken to have one mean free path λ, which isn't calculated. Correlations that make electrons heavier are left out.", "These are the figures of the magnetic order that is given, and can change much with that order.", "The remaining notes are on the crystal's structure and ground state.", "r²SCAN puts the magnetic metals Cr, Fe and Co too low in energy beside many of their compounds, so one that has been made can seem unstable, most of all where that element is among its competing phases.", "r²SCAN can give a metal moments that are too large, or that the real one lacks, and can choose the wrong order."], "values": {"plasma_frequency_eV": 3.21, "rms_fermi_velocity_1e5_m_per_s": 3.23, "resistivity_times_mean_free_path_1e-16_ohm_m2": 19.1, "lowest_plasma_frequency_eV": 2.98, "highest_plasma_frequency_eV": 3.5, "resistivity_times_mean_free_path_along_best_axis_1e-16_ohm_m2": 17.2, "resistivity_times_mean_free_path_along_worst_axis_1e-16_ohm_m2": 21.1, "spin_polarisation_of_current_percent": 59}, "structure": {"cell": {"a": 4.81, "b": 8.322, "c": 8.576}, "sites": [["Y", "2a", 0, 0, 0], ["V", "2a", 0, 0, 0.3706], ["Fe", "2a", 0, 0, 0.6422], ["Fe", "2b", 0, 0.5, 0.7361], ["Fe", "4d", 0, 0.294, 0.5081], ["Fe", "4d", 0, 0.3565, 0.0069], ["Fe", "8e", 0.2509, 0.2532, 0.2551], ["Co", "2b", 0, 0.5, 0.2727]], "relaxed_in": "r²SCAN", "starting_structure": "a calculated one, made by putting other elements into a structure from the Materials Project or the Crystallography Open Database and relaxing it with the learned potential PET-OMat"}, "ground_state": {"method": "r²SCAN", "program": "dft", "energy_above_hull_meV_per_atom": 38, "magnetic_order": "ferrimagnetic"}, "notes_on_the_results": {"notes": ["The plasma frequency is 3.50 eV along a, 3.14 along c and 2.98 along b, with a root mean square of 3.21.", "The resistivity times λ is 17.2 × 10⁻¹⁶ Ω m² along a, 19.6 along c and 21.1 along b, with a harmonic mean of 19.1.", "The mean plasma frequency is 2.87 eV for the majority spin and 1.45 eV for the minority spin, which add in squares. In these sums the two spins have 0.15 and 0.34 states per eV and atom, with root-mean-square velocities of 5.19 and 1.76 × 10⁵ m/s. With one relaxation time, the current's spin polarisation is 59%, in favour of the majority spin."]}, "run_times": {"this_property": ["r²SCAN single point with band energies, 6 runs (13 atoms, 500 k-points, spin-polarised): from 33 s (bands at 89 k-points) to 1.9 min (bands at 320 k-points) on 16 vCPUs, summing to 8.1 min.", "BoltzTraP2, band interpolation and Boltzmann transport, 3 runs (13 atoms, 12 bands): from 7 s (89 irreducible k-points) to 11 s (530 irreducible k-points) on 4 vCPUs (AMD EPYC), summing to 25 s.", "Together these used 2.2 vCPU-hours."]}}